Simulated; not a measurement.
{"formula": "Ge2As2Se5", "space_group": "P-3m1", "property": "refractive index and optical absorption", "method": {"name": "r²SCAN+rVV10 by independent particles, moved to HSE06's gap, without excitons, local fields, phonons or spin–orbit coupling", "program": "dft", "known_error": "In our tests on 54 crystals with direct gaps over 1.2 eV, it missed the refractive index measured below the gap by 3% on average, while Abbe numbers were about a quarter too high, and absorption near the edge was often only half the measured."}, "notes": ["Local fields would lower the index and the absorption most for light polarised perpendicular to its layers. In our tests on four layered semiconductors, that index less the one within the layers was 0.2 to 0.6 too high, so a large birefringence may be half the real one, and a small one many times too small or of the wrong sign.", "Coordinates of k are in the reciprocal axes of the conventional cell."], "caution": "The crystal's structure or ground state is in some doubt; see the notes after the results.", "structure": {"cell": {"a": 3.849, "c": 15.819}, "sites": [["Ge", "2d", "1/3", "2/3", 0.1059], ["As", "2c", 0, 0, 0.3195], ["Se", "1a", 0, 0, 0], ["Se", "2d", "1/3", "2/3", 0.408], ["Se", "2d", "1/3", "2/3", 0.7919]], "relaxed_in": "r²SCAN+rVV10", "starting_structure": "a calculated one from the Alexandria database"}, "values": {"refractive_index_at_long_wavelengths": 6.1, "electronic_permittivity": 37.2, "refractive_index_at_589_nm": 5.35, "refractive_index_at_589_nm_by_polarisation": {"across c": 4.73, "along c": 6.51}, "birefringence_at_long_wavelengths": 0.628, "birefringence_at_589_nm": 1.772, "abbe_number": null, "onset_of_direct_absorption_at_1_per_μm_eV": 0.75, "onset_above_band_gap_eV": 0.01, "onset_of_direct_absorption_at_10_per_μm_eV": 0.87, "direct_absorption_at_589_nm_per_μm": 100, "efficiency_of_an_ideal_solar_cell_0.5_μm_thick_by_direct_absorption_percent": 24.4}, "ground_state": {"method": "r²SCAN+rVV10", "program": "dft", "energy_above_hull_meV_per_atom": 98, "magnetic_order": "none"}, "notes_on_the_results": {"notes": ["Every transition is moved up by 0.18 eV, which makes the least direct gap 0.75 eV, as in HSE06. That is also its band gap, to within 0.02 eV.", "The transition across r²SCAN+rVV10's least direct gap, at a point near k = (0, 0.06, 0.36), is allowed: its Kane energy 2|p|²/m is 3.55 eV, as a mean over polarisations (5.1 across c and 0.45 along c).", "Some polarisation reaches 1 per μm at 0.75 eV, and at 0.83 eV all of them do, a spread of 0.08 eV. By axis, it is first reached at 0.75 eV across c and 0.83 eV along c.", "Up to 8 eV, the mean ε₂, smoothed, has a peak of 56 at 1.9 eV.", "Light of 589 nm lies above the direct gap, so the index there is the real part of a complex one, which we haven't tested and which can change fast with the wavelength. The mean index doesn't rise from 656 nm to 486, where it is 6.65 and 4.13, so it has no Abbe number.", "Sunlight (AM1.5G) offers 58.4 mA/cm² above the band gap of 0.74 eV, of which a film 500 nm thick on a mirror, with no reflection at its front, absorbs 57.5. With only the radiative loss of a perfect absorber with that gap, a film's efficiency would be 24.4%.", "The onsets share the error of HSE06's gap. In our tests on 27 semiconductors to which it gave under 1 eV, HSE06 missed the measured gap by 0.2 eV on average.", "The remaining notes are on the crystal's structure and ground state.", "At its size, the gap in r²SCAN+rVV10 is typically 20 to 40% too narrow, by our tests, and can be under half the real one."]}, "run_times": {"this_property": ["HSE06 single point with band energies (9 atoms, 98 k-points, bands at 6 k-points): 31 s on 16 vCPUs (AMD EPYC).", "r²SCAN+rVV10 single point with independent-particle optics, 2 runs (9 atoms, 225 k-points): 22 s (1 k-point for the optics, 14 empty bands) and 3.1 min (39 empty bands) on 4 vCPUs (AMD EPYC).", "Together these used 22 vCPU-minutes."]}}